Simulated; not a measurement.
{"formula": "CdGa4As4Se", "space_group": "R3m", "property": "elastic stiffness", "method": {"name": "r²SCAN, from the stresses under strains of about 1% with the atoms relaxed, at 0 K", "program": "dft", "known_error": "In our tests of r²SCAN on semiconductors and insulators without moments, the bulk modulus was typically 6% from the measured one (167 crystals), and the shear modulus 4%, mostly too high (57)."}, "notes": ["The constants are the independent ones, in Voigt's notation, with x along a and y in the plane of a and b.", "The first three moduli are a polycrystal's, as Hill's means of Reuss's and Voigt's bounds, and they give the sound speeds and the Debye temperature. The hydrostatic bulk modulus is a single crystal's, in the limit of zero pressure. The minimum conductivity is Cahill's estimate of what vibrations alone would carry in the same solid fully disordered, at high temperature, and isn't the crystal's.", "An elastically stable crystal can still have unstable vibrations."], "structure": {"cell": {"a": 4.042, "c": 50.452}, "sites": [["Cd", "3a", 0, 0, 0], ["Ga", "3a", 0, 0, 0.1964], ["Ga", "3a", 0, 0, 0.4004], ["Ga", "3a", 0, 0, 0.5941], ["Ga", "3a", 0, 0, 0.7984], ["As", "3a", 0, 0, 0.0513], ["As", "3a", 0, 0, 0.2453], ["As", "3a", 0, 0, 0.4493], ["As", "3a", 0, 0, 0.8473], ["Se", "3a", 0, 0, 0.6422]], "relaxed_in": "r²SCAN", "starting_structure": "a calculated one from the Materials Project"}, "values": {"bulk_modulus_GPa": 67.2, "shear_modulus_GPa": 38.3, "young_modulus_GPa": 96.5, "poisson_ratio": 0.26, "elastically_stable": true, "elastic_constants_GPa": {"C11": 124, "C12": 39.0, "C13": 33.9, "C33": 143, "C44": 31.9, "C14": -10.2}, "density_g_per_cm3": 5.37, "hydrostatic_bulk_modulus_GPa": 67.1, "bulk_modulus_bounds_GPa": [67.1, 67.3], "shear_modulus_bounds_GPa": [36.3, 40.3], "universal_anisotropy_index": 0.56, "bulk_over_shear_modulus": 1.76, "young_moduli_along_x_y_z_GPa": [103, 103, 129], "linear_compressibilities_along_x_y_z_per_TPa": [5.17, 5.17, 4.55], "longitudinal_sound_speed_km_per_s": 4.69, "transverse_sound_speed_km_per_s": 2.67, "mean_sound_speed_km_per_s": 2.97, "debye_temperature_K": 307, "minimum_lattice_thermal_conductivity_W_per_m_K": 0.67}, "ground_state": {"method": "r²SCAN", "program": "dft", "energy_above_hull_meV_per_atom": 24, "magnetic_order": "none"}, "notes_on_the_results": {"notes": ["The remaining notes are on the crystal's structure and ground state.", "At its size, the gap in r²SCAN is typically 20 to 40% too narrow, by our tests, and can be under half the real one."]}, "run_times": {"this_property": ["r²SCAN relaxation in a fixed cell for the elastic constants, 4 runs (10 atoms, 200 k-points): from 44 s (3 steps) to 4.0 min (4 steps) on 4 vCPUs, summing to 7.5 min.", "r²SCAN relaxation in a fixed cell for the elastic constants (10 atoms, 200 k-points, 4 steps): 30 s on 16 vCPUs (AMD EPYC).", "Together these used 38 vCPU-minutes."]}}